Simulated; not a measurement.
{"formula": "Ag5Cl2F5", "space_group": "P-1", "property": "electric field gradients and quadrupole couplings", "method": {"name": "r²SCAN", "program": "dft", "known_error": "In our tests on 74 crystals, none a known magnet or with a U, 83 quadrupole couplings lay typically 10% from the measured ones, but small ones can be far off, and in four salts with nearly degenerate d orbitals Fe's Mössbauer splittings were mostly 1.6 to 3 times too large."}, "notes": ["The gradients are for atoms at rest. Vzz is the tensor's principal value of largest size. A coupling is the size of eQVzz/h, for the isotope's tabulated quadrupole moment Q (Stone, IAEA, INDC(NDS)-0833, 2021). A site's number counts its element's sites in the structure's order.", "The gradients are those of the magnetic state, whose order, uneven filling of the orbitals or slight distortion can give a site a gradient or an asymmetry that the structure's symmetry forbids. Where it makes a site's atoms differ, the largest is given. An NQR line leaves out the hyperfine field of that order, which would split it.", "The remaining notes are on the crystal's structure and ground state.", "Without a U, r²SCAN can turn an insulating oxide or halide with moments into a metal.", "r²SCAN can give a metal moments that are too large, or that the real one lacks, and can choose the wrong order."], "caution": "Some of these results are doubtful; see the notes after them.", "structure": {"cell": {"a": 3.543, "b": 5.727, "c": 10.461, "alpha": 75.36, "beta": 76.53, "gamma": 81.63}, "sites": [["Ag", "1a", 0, 0, 0], ["Ag", "2i", 0.1571, 0.4524, 0.1808], ["Ag", "2i", 0.3074, 0.2324, 0.5654], ["Cl", "2i", 0.2642, 0.9145, 0.7774], ["F", "1b", 0, 0, 0.5], ["F", "2i", 0.3436, 0.3086, 0.9417], ["F", "2i", 0.3555, 0.5257, 0.3746]], "relaxed_in": "r²SCAN", "starting_structure": "a calculated one from the Alexandria database"}, "values": {"sites": {"Ag1": {"Vzz_1e21_V_per_m2": 1.45, "asymmetry": 0.34}, "Ag2": {"Vzz_1e21_V_per_m2": 3.37, "asymmetry": 0.96}, "Ag3": {"Vzz_1e21_V_per_m2": 3.65, "asymmetry": 0.84}, "Cl": {"Vzz_1e21_V_per_m2": 11.3, "asymmetry": 0.96, "Vzz_axis": "at 34° to its shortest bond (to Ag)", "isotope": "35Cl", "quadrupole_coupling_size_MHz": 22.3, "highest_NQR_line_MHz": 12.7}, "F1": {"Vzz_1e21_V_per_m2": 15.8, "asymmetry": 0.33}, "F2": {"Vzz_1e21_V_per_m2": 10.2, "asymmetry": 0.41}, "F3": {"Vzz_1e21_V_per_m2": -5.63, "asymmetry": 0.55}}}, "ground_state": {"method": "r²SCAN", "program": "dft", "energy_above_hull_meV_per_atom": 15, "magnetic_order": "ferrimagnetic", "kind_of_order_is_decided_in_this_method": false}, "notes_on_the_results": {"notes": ["By Löwdin's projections, Cl's p orbital along the axis of Vzz holds 1.71 electrons, and the two across it 1.88 each on average. These counts move charge from anions to cations, so they compare only between sites with like neighbours, and to about 0.03 electron. In our tests an imbalance of under 0.2 electron followed the gradient poorly.", "At Ag1, Ag2, Ag3, F1, F2 and F3, a coarser mesh of k-points may change the gradient by up to a quarter, or by 0.04 × 10²¹ V/m² where it is small.", "Where the asymmetry is near 1, Vzz's sign and axis say little."]}, "run_times": {"this_property": ["r²SCAN single point with electric field gradients, 2 runs (12 atoms, spin-polarised): 1.9 min (560 k-points) and 3.5 min (1,008 k-points) on 16 vCPUs (Intel Xeon).", "r²SCAN single point (12 atoms, 560 k-points, spin-polarised): 2.5 min on 16 vCPUs (Intel Xeon).", "Together these used 2.1 vCPU-hours."]}}